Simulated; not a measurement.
{"title": "On bare MgO(100), one Mg atom takes 2 CH₃COO", "sort": "removal by an acid", "process": "A model of a step in thermal atomic layer etching. Materials and reagents are varied systematically, so this pair needn't be a known or workable etch.", "surface": "bare MgO(100). The reacting atom is one of the top Mg atoms, chosen for its low coordination. It starts with 5 O as neighbours.", "notation": "Each energy is that of its equation's right side less the left, so it's negative where energy is released. What isn't in square brackets is a gas.", "series": [{"series": "On oxides, a metal atom takes 2 CH₃COO", "what_changes": "the surface", "here": "bare MgO(100)"}, {"series": "On the (100) face of a rock-salt oxide, a metal atom takes 2 CH₃COO", "what_changes": "the compound", "here": "MgO"}, {"series": "On bare MgO(100), one Mg atom takes 2 of an anionic ligand", "what_changes": "the ligand", "here": "CH₃COO"}, {"series": "On bare MgO(100), one Mg atom takes one CH₃COO after another", "what_changes": "their number", "here": 2}, {"series": "On oxides, a metal atom takes as many CH₃COO as its valence", "what_changes": "the surface", "here": "bare MgO(100)"}], "method": {"slab": "The slab was cut from the bulk crystal, with 3 planes, of which the lowest is held. Its back is bare and relaxed. For this record DFT relaxed all but the 32 held atoms of the slab's 96 (Mg₄₈O₄₈), in a periodic cell of 11.87 by 11.87 Å at 90° (1.41 nm²) that is 25 Å high.", "dft": "Plane-wave PAW DFT in our DFT code, with a cutoff of 570 eV (around which the plane waves fade out), the Γ point alone, Gaussian smearing of 0.02 eV and a dipole correction. Each gas is one molecule in a box, at the same cutoff. Structures were converged on r²SCAN+rVV10's own forces, to 0.03 eV/Å unless a doubt says otherwise, by our optimiser, in which a learned potential only chooses the next point. Each energy is then a single point with a search for lower electronic states, magnetic ones included. The values in HSE06-D3(BJ), rev-vdW-DF2, RPBE and ωB97M-V are such single points on r²SCAN+rVV10's structures, and not those methods' own minima or saddles. RPBE has no dispersion term, so can put a state that dispersion binds, as it does a large adsorbed molecule, far too high. VASP 6.6.1 repeated r²SCAN+rVV10's single points, with its own PAW datasets and a cutoff of 600 eV.", "search": "Each changed surface was searched with the potential PET-MAD-S 1.6, learned from r²SCAN without spin, with D3(BJ) added, in 432 to 528 relaxations from random starts, short hot dynamics, ligands placed anew, hops of anions and hops of protons. Only forms in which every ligand is whole and bonded to the reacting atom, and no other metal atom has moved by over 1.6 Å, were counted. Those counts include a deeper search, from new starts and with more moves of anions, for the surface with 1 CH₃COO on its Mg atom and 1 H on its O atoms, the surface with 2 CH₃COO on its Mg atom and 2 H on its O atoms and the surface without its Mg atom and with 2 H in its place. The vacancy was also searched without the limit on moves, which gained 0.1 eV at most. Molecules' shapes and spins were searched with the learned potential OrbMol-v2. DFT relaxed the lowest one or few of each, and its own lowest is given. A lower form may exist.", "crystal": "The bulk crystal is MgO in the space group Fm-3m, relaxed in r²SCAN+rVV10, with a 8×8×8 mesh of k-points."}, "known_errors": ["This sort missed our check against whether acetylacetone etches oxide powders continuously, a little or not at all, which tests only an order. Over 9 cases, the energy of an atom's whole removal from one flat face in r²SCAN+rVV10 put 7 of 20 like pairs (35%) in the measured order, where the mark was 75% and chance gives 50%. So these energies alone don't tell which oxides an acid etches. No other acid was tested. Split afterwards, 4 of 6 pairs of one valence were right, but only 3 of the other 14. The likely reason is that these energies lack the entropy of the gas that is used up, and so favour a metal that takes more ligands.", "A search with twice the effort and another seed led DFT to a form of one of the changed surfaces over 0.1 eV lower in 11 of 46 repeated cases (by up to 1.33 eV). Those repeats were made without any deeper search. On halides, slabs with 1.5 to 2.1 times the atoms changed 12 cases' energies by 0.076 eV on average (2.1% of their mean size), and by at most 0.22. VASP, on the same structures and where it found the same total moments, changed 26 cases' energies by 0.035 eV on average (1.3% of their mean size), and by at most 0.18. A finer k-mesh changed 24 cases' energies by 0.007 eV on average (0.2% of their mean size), and by at most 0.08.", "With two or more ligands on the atom, one search alone can miss a far lower form. ", "Molecules and crystals passed our check of the changes between like cases, against measured or tabulated enthalpies, which include the vibrations that these energies lack. r²SCAN+rVV10's mean errors, with their shares of the enthalpies' mean size, were 0.17 eV (5%) for 19 sublimations of halides, 0.10 eV (9%) for 13 gaseous dimers and adducts, 0.31 eV (33%) for 9 gas reactions that each exchange two to four F for Cl (half of it from InF₃ alone) and 0.33 eV (35%) for 4 reactions that form gaseous acetylacetonates. In the first two groups its values mostly lie above the enthalpies. On r²SCAN+rVV10's structures the four shares were 4, 8, 50 and 52% in HSE06-D3(BJ); 11, 10, 39 and 46% in rev-vdW-DF2; 43, 42, 41 and 53% in RPBE; 4, 5, 35 and 24% in ωB97M-V.", "Energies are electronic ones, extrapolated to no smearing, with no zero-point, thermal or entropy terms and no spin–orbit coupling. They hold for this slab and coverage, and the slab's size wasn't varied for this case.", "These are differences between minima. No barrier was calculated, nor any decomposition of the ligands, and each gas is the one written molecule, though some would condense or form larger ones."], "values": [{"quantity": "energy to take up the last ligand from its acid", "definition": "[the surface with 1 CH₃COO on its Mg atom and 1 H on its O atoms] + CH₃COOH → [the surface with 2 CH₃COO on its Mg atom and 2 H on its O atoms]", "eV": {"r²SCAN+rVV10": -0.97, "HSE06-D3(BJ)": -0.91, "rev-vdW-DF2": -0.76, "RPBE": -0.08, "ωB97M-V": -0.91, "r²SCAN+rVV10 in VASP": -0.98}, "agreement": "The 4 methods with dispersion agree on the sign, and span 0.21 eV, or 22% of r²SCAN+rVV10's value. RPBE, without dispersion, has the same sign as r²SCAN+rVV10."}, {"quantity": "energy for the atom to leave with its ligands", "definition": "[the surface with 2 CH₃COO on its Mg atom and 2 H on its O atoms] → [the surface without its Mg atom and with 2 H in its place] + Mg(CH₃COO)₂", "eV": {"r²SCAN+rVV10": 3.14, "HSE06-D3(BJ)": 3.43, "rev-vdW-DF2": 2.66, "RPBE": 1.29, "ωB97M-V": 3.09, "r²SCAN+rVV10 in VASP": 3.17}, "agreement": "The 4 methods with dispersion agree on the sign, and span 0.77 eV, or 25% of r²SCAN+rVV10's value. RPBE, without dispersion, has the same sign as r²SCAN+rVV10."}, {"quantity": "energy of the whole removal from this site", "definition": "[the starting surface] + 2 CH₃COOH → [the surface without its Mg atom and with 2 H in its place] + Mg(CH₃COO)₂", "eV": {"r²SCAN+rVV10": 0.55, "HSE06-D3(BJ)": 0.86, "rev-vdW-DF2": 0.55, "RPBE": 0.5, "ωB97M-V": 0.61, "r²SCAN+rVV10 in VASP": 0.55}, "agreement": "The 4 methods with dispersion agree on the sign, and span 0.31 eV, or 56% of r²SCAN+rVV10's value. RPBE, without dispersion, has the same sign as r²SCAN+rVV10."}, {"quantity": "energy of the whole removal from the bulk crystal", "definition": "[one Mg atom's share of the bulk crystal] + 2 CH₃COOH → Mg(CH₃COO)₂ + H₂O", "eV": {"r²SCAN+rVV10": 1.0, "HSE06-D3(BJ)": 1.22, "rev-vdW-DF2": 0.81, "RPBE": 0.29, "ωB97M-V": 1.0}, "agreement": "The 4 methods with dispersion agree on the sign, and span 0.41 eV, or 41% of r²SCAN+rVV10's value. RPBE, without dispersion, has the same sign as r²SCAN+rVV10."}], "notes": ["In the search for the surface with 2 CH₃COO on its Mg atom and 2 H on its O atoms, the learned potential met a form 0.89 eV below its own lowest, in which a ligand was no longer bonded to the reacting atom, and which DFT didn't calculate. That form was passed over, so the state may be metastable."], "states": {"about": "All of these are r²SCAN+rVV10's, unless a key names another method. An atom's number is its place in the cell, and a bonded neighbour is any atom within about 1.3 times the sum of the covalent radii. A slab's gap and edges are those of the whole thin slab at its k-points, surface states and underside included, so they aren't the material's own. Where a molecule has no bound empty level, its LUMO is a state of its box. The dipole is the whole cell's, and is positive where its positive end is on top. Numbers differ from state to state. Positions are those of the reacting atom, its ligands and their bonded neighbours, or of the atoms around a vacancy, with the vacuum along +z.", "each": [{"state": "the starting surface", "formula": "Mg₄₈O₄₈", "bonded_neighbours_Å": {"Mg74": "O58 2.08, O90 2.10, O89 2.10, O85 2.10, O86 2.10"}, "bonds_that_tie_it_to_the_surface_Å": {"Mg74": [2.08, 2.1, 2.1, 2.1, 2.1]}, "bader_charges_e": {"Mg74": 1.74}, "gap_eV": {"r²SCAN+rVV10": 4.09, "HSE06-D3(BJ)": 4.89}, "band_edges_from_the_vacuum_eV": {"r²SCAN+rVV10": {"highest_filled": -5.45, "lowest_empty": -1.36}, "HSE06-D3(BJ)": {"highest_filled": -6.1, "lowest_empty": -1.22}}, "dipole_e_Å": 0.0, "positions_Å": "O58 5.91 2.96 8.12; Mg74 5.91 2.96 10.20; O85 4.43 1.48 10.24; O86 4.43 4.44 10.24; O89 7.40 1.48 10.24; O90 7.40 4.44 10.24"}, {"state": "the surface with 1 CH₃COO on its Mg atom and 1 H on its O atoms", "formula": "Mg₄₈C₂H₄O₅₀", "other_starts_relaxed_by_dft_lie_higher_by_eV": [0.24], "bonded_neighbours_Å": {"Mg74": "O86 2.03, O98 2.07, O85 2.12, O90 2.14, O58 2.23, O89 2.30", "H97": "O89 0.98"}, "bonds_that_tie_it_to_the_surface_Å": {"Mg74": [2.03, 2.12, 2.14, 2.23, 2.3]}, "ligands'_bonds_to_metal_atoms_Å": ["CH₃COO: O98–Mg74 2.07, O101–Mg78 2.10"], "rise_from_its_starting_place_Å": 0.18, "bader_charges_e": {"Mg74": 1.75, "O98": -1.34, "O101": -1.34, "sum over the ligands": -0.89}, "gap_eV": {"r²SCAN+rVV10": 4.15, "HSE06-D3(BJ)": 4.95}, "dipole_e_Å": -0.13}, {"state": "the surface with 2 CH₃COO on its Mg atom and 2 H on its O atoms", "formula": "Mg₄₈C₄H₈O₅₂", "other_starts_relaxed_by_dft_lie_higher_by_eV": [0.08, 0.08, 0.08, 0.11], "bonded_neighbours_Å": {"Mg74": "O86 1.98, O106 2.01, O90 2.02, O102 2.09, O99 2.52, C100 2.62", "H97": "O89 0.98", "H98": "O85 0.97"}, "bonds_that_tie_it_to_the_surface_Å": {"Mg74": [1.98, 2.02]}, "ligands'_bonds_to_metal_atoms_Å": ["CH₃COO: O99–Mg70 2.14, O99–Mg74 2.52, O102–Mg74 2.09", "CH₃COO: O106–Mg74 2.01, O109–Mg73 2.10"], "rise_from_its_starting_place_Å": 1.07, "bader_charges_e": {"Mg74": 1.75, "O99": -1.37, "O102": -1.32, "O106": -1.36, "O109": -1.32, "sum over the ligands": -1.78}, "gap_eV": {"r²SCAN+rVV10": 4.16, "HSE06-D3(BJ)": 4.97}, "band_edges_from_the_vacuum_eV": {"r²SCAN+rVV10": {"highest_filled": -5.47, "lowest_empty": -1.31}, "HSE06-D3(BJ)": {"highest_filled": -6.16, "lowest_empty": -1.19}}, "dipole_e_Å": 0.0, "positions_Å": "Mg70 2.89 3.04 10.32; Mg73 5.92 -0.16 10.33; Mg74 5.80 3.62 11.27; O85 4.38 1.35 10.33; O86 4.42 4.55 10.20; O89 7.56 1.36 10.25; O90 7.39 4.48 10.37; H97 7.20 1.66 11.12; H98 4.39 1.55 11.27; O99 3.61 2.96 12.33; C100 3.91 3.97 13.05; C101 2.87 4.47 14.02; O102 5.01 4.56 12.95; H103 1.99 4.76 13.45; H104 2.57 3.66 14.68; H105 3.24 5.31 14.60; O106 6.58 2.23 12.49; C107 6.16 1.15 13.05; C108 6.02 1.17 14.55; O109 5.89 0.11 12.41; H110 7.02 1.20 14.99; H111 5.52 2.09 14.85; H112 5.50 0.30 14.91"}, {"state": "CH₃COOH", "formula": "C₂H₄O₂", "bonded_neighbours_Å": {"H1": "O2 0.97"}, "bader_charges_e": {"H1": 0.59, "O5": -1.23}}, {"state": "the surface without its Mg atom and with 2 H in its place", "formula": "Mg₄₇H₂O₄₈", "other_starts_relaxed_by_dft_lie_higher_by_eV": [0.28], "bonded_neighbours_Å": {"H96": "O84 0.97", "H97": "O89 0.97", "O89": "H97 0.97, Mg78 2.12, Mg42 2.19, Mg74 2.20, Mg77 2.20", "O84": "H96 0.97, Mg69 2.12, Mg37 2.19, Mg70 2.20, Mg73 2.20", "O58": "Mg10 2.01, Mg42 2.04, Mg37 2.04, Mg38 2.06, Mg41 2.06", "O88": "Mg76 2.01, Mg73 2.05, Mg77 2.05, Mg41 2.10", "O85": "Mg71 2.01, Mg70 2.05, Mg74 2.05, Mg38 2.10"}, "gap_eV": {"r²SCAN+rVV10": 3.96, "HSE06-D3(BJ)": 4.78}, "dipole_e_Å": 0.04, "positions_Å": "O58 5.91 2.96 8.05; O84 4.41 1.46 10.28; O85 4.33 4.55 10.27; O88 7.50 1.37 10.27; O89 7.42 4.46 10.28; H96 5.07 2.12 10.54; H97 6.75 3.80 10.54"}, {"state": "Mg(CH₃COO)₂", "formula": "MgC₄H₆O₄", "bonded_neighbours_Å": {"Mg1": "O12 1.99, O2 1.99, O5 2.00, O9 2.00, C10 2.30, C3 2.30"}, "bader_charges_e": {"Mg1": 1.75, "O2": -1.33, "O5": -1.33, "O9": -1.33, "O12": -1.33}, "homo_lumo_gap_eV": {"r²SCAN+rVV10": 6.31, "HSE06-D3(BJ)": 7.53}, "positions_Å": "Mg1 7.87 9.10 9.96; O2 7.87 9.11 11.96; C3 8.40 7.95 11.89; C4 8.77 7.22 13.14; O5 8.63 7.43 10.75; H6 9.70 7.64 13.52; H7 8.01 7.38 13.90; H8 8.92 6.16 12.94; O9 8.49 10.39 8.57; C10 7.34 10.25 8.04; C11 6.98 11.01 6.80; O12 6.48 9.47 8.58; H13 6.32 11.83 7.09; H14 7.86 11.42 6.32; H15 6.42 10.37 6.12"}, {"state": "H₂O", "formula": "H₂O", "bonded_neighbours_Å": {"H1": "O2 0.96"}, "bader_charges_e": {"H1": 0.57, "O2": -1.14}}]}, "run_times": ["r²SCAN+rVV10 relaxation in our DFT code, with the learned potential PET-MAD choosing the steps, 12 runs (96 to 112 atoms): 30 to 73 s each on 16 vCPUs (AMD EPYC).", "r²SCAN+rVV10 single point in our DFT code, with a search for lower electronic states, 12 runs (96 to 112 atoms): 42 to 107 s each on 16 vCPUs (AMD EPYC, Intel Xeon).", "search for low forms with the learned potential PET-MAD and D3(BJ), 8 runs (97 to 112 atoms): 723 to 2,645 s each on 16 vCPUs (AMD EPYC, Intel Xeon).", "search for low forms with the learned potential PET-MAD and D3(BJ) (96 atoms): 1,757 s on 32 vCPUs (AMD EPYC).", "rev-vdW-DF2 single point in our DFT code, with a search for lower electronic states, 5 runs (96 to 112 atoms): 24 to 97 s each on 16 vCPUs (AMD EPYC, Intel Xeon).", "RPBE single point in our DFT code, with a search for lower electronic states, 5 runs (96 to 112 atoms): 19 to 28 s each on 16 vCPUs (AMD EPYC).", "HSE06-D3(BJ) single point in our DFT code, with a search for lower electronic states (96 atoms): 13 s on one H100.", "ωB97M-V single point in our DFT code, with a search for lower electronic states, 4 runs (96 to 104 atoms): 21 to 35 s each on one H200.", "HSE06-D3(BJ) single point in our DFT code, with a search for lower electronic states, 3 runs (97 to 104 atoms): 15 to 19 s each on one H200.", "HSE06-D3(BJ) single point in our DFT code, with a search for lower electronic states (112 atoms): 203 s on 16 vCPUs (AMD EPYC).", "ωB97M-V single point in our DFT code, with a search for lower electronic states (112 atoms): 1,212 s on 16 vCPUs (AMD EPYC 9755).", "search for a molecule's low forms with the learned potential OrbMol-v2, 3 runs (3 to 15 atoms): 8 to 59 s each on 8 vCPUs (AMD EPYC, Intel Xeon).", "r²SCAN+rVV10 relaxation of a molecule in our DFT code, with the learned potential OrbMol-v2 choosing the steps, 3 runs (3 to 15 atoms): 14 to 29 s each on 16 vCPUs (AMD EPYC).", "r²SCAN+rVV10 single point of a molecule in our DFT code, with a search for lower electronic states, 3 runs (3 to 15 atoms): 32 to 61 s each on 8 vCPUs (AMD EPYC).", "rev-vdW-DF2 single point of a molecule in our DFT code, with a search for lower electronic states, 3 runs (3 to 15 atoms): 18 to 36 s each on 8 vCPUs (AMD EPYC).", "RPBE single point of a molecule in our DFT code, with a search for lower electronic states, 3 runs (3 to 15 atoms): 11 to 21 s each on 8 vCPUs (AMD EPYC).", "HSE06-D3(BJ) single point of a molecule in our DFT code, with a search for lower electronic states, 2 runs (3 to 8 atoms): 20 to 28 s each on 8 vCPUs (AMD EPYC).", "ωB97M-V single point of a molecule in our DFT code, with a search for lower electronic states, 2 runs (3 to 8 atoms): 66 to 117 s each on 8 vCPUs (AMD EPYC).", "HSE06-D3(BJ) single point of a molecule in our DFT code, with a search for lower electronic states (15 atoms): 15 s on one H200.", "ωB97M-V single point of a molecule in our DFT code, with a search for lower electronic states (15 atoms): 24 s on one H200.", "r²SCAN+rVV10 single point of the bulk crystal in our DFT code, with a search for lower electronic states (2 atoms): 5 s on 16 vCPUs (AMD EPYC).", "rev-vdW-DF2 single point of the bulk crystal in our DFT code, with a search for lower electronic states (2 atoms): 4 s on 16 vCPUs (AMD EPYC).", "RPBE single point of the bulk crystal in our DFT code, with a search for lower electronic states (2 atoms): 4 s on 16 vCPUs (AMD EPYC).", "HSE06-D3(BJ) single point of the bulk crystal in our DFT code, with a search for lower electronic states (2 atoms): 14 s on one H200.", "ωB97M-V single point of the bulk crystal in our DFT code, with a search for lower electronic states (2 atoms): 16 s on one H100."]}